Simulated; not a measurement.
{"formula": "LiIO3", "space_group": "P6_3", "property": "second-order optical susceptibility", "method": {"name": "r²SCAN perturbation theory to third order, for the electrons at low frequency with the ions held", "program": "The DFT code, with our own scripts for the figures over directions", "known_error": "In our tests on 17 crystals with gaps over 1.5 eV in r²SCAN, a main entry was typically 15% from the one measured with infrared light and at worst 3 times it, in NaNO₂, and small entries were far rougher."}, "notes": ["The response has local fields but no excitons, and keeps r²SCAN's own gap, which is about 4.3 eV on its k-mesh, though a mesh can miss the band edges.", "d is half of χ⁽²⁾, in Voigt's notation with x along a and z along c. Symmetry, and Kleinman's at low frequency, gives the entries that aren't listed, and all change sign in the inverted crystal.", "A powder's d is Kurtz and Perry's root mean square over orientations, which ignores phase matching. The largest d is a size, without its sign.", "Miller's ratio is the powder's d over the cube of the mean linear susceptibility.", "The values leave out spin–orbit coupling.", "The remaining notes are on the crystal's structure and ground state.", "The gap in r²SCAN is typically 20 to 30% too narrow, by our tests."], "structure": {"cell": {"a": 5.477, "c": 5.142}, "sites": [["Li", "2a", 0, 0, 0], ["I", "2b", "1/3", "2/3", 0.0716], ["O", "6c", 0.0956, 0.7551, 0.2376]], "relaxed_in": "r²SCAN", "starting_structure": "a measured one from the Crystallography Open Database"}, "values": {"powder_d_pm_per_V": 7.77, "largest_d_with_pump_and_harmonic_polarised_alike_pm_per_V": 9.34, "light_polarised_for_that_d": "at θ = 43° from z, at any φ", "d_pm_per_V": {"d33": -6.89, "d31": -6.51}, "refractive_indices_for_light_polarised": {"across c": 1.897, "along c": 1.766}, "miller_ratio_pm_per_V": 0.537}, "measured": ["Measured: refractive index 1.86 (single crystal, at 1064 nm, in the basal plane, 293 K).", "Measured: refractive index 1.75 (single crystal, at 532 nm, along c, 293 K).", "Measured: refractive index 1.7062 (hexagonal, single crystal, at 2000 nm, along c, 298 K).", "Measured: refractive index 1.9443 (at 404.7 nm, in the basal plane, 298 K).", "Measured: refractive index 1.719 (at 1060 nm, along c)."], "ground_state": {"method": "r²SCAN", "program": "dft", "energy_above_hull_meV_per_atom": 0, "magnetic_order": "none"}, "run_times": {"this_property": ["r²SCAN DFPT Raman tensors and χ⁽²⁾ with their ground state (10 atoms, 3×3×3 k-mesh, 4×4×4 k-mesh for the density and further k-points of its own for the field's response): 22 s on 16 vCPUs (AMD EPYC)."]}}